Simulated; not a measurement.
{"formula": "BaLa2TiO5", "space_group": "Immm", "property": "a calculation that gave no result", "of": {"calculation": "magnetocrystalline anisotropy", "settings": {"functional": "r2SCAN", "self-consistent": false}}, "method": {"name": "magnetocrystalline anisotropy, for the crystal as relaxed in r²SCAN+U (U = 1.4 eV on Ti)", "program": "dft"}, "notes": ["The remaining notes are on the crystal's structure and ground state.", "r²SCAN+U can choose the wrong magnetic order, or give one to a crystal that really has none.", "A U can give moments to a compound with one d electron that really has none, as it does the metal SrVO₃, and VO₂, whose ions really pair."], "caution": "The crystal's structure or ground state is in some doubt; see the notes after the results.", "structure": {"cell": {"a": 4.016, "b": 6.085, "c": 11.538}, "sites": [["Ba", "2a", 0, 0, 0], ["La", "4j", 0.5, 0, 0.2878], ["Ti", "2c", 0.5, 0.5, 0], ["O", "2d", 0.5, 0, 0.5], ["O", "8l", 0, 0.2321, 0.3679]], "relaxed_in": "r²SCAN+U (U = 1.4 eV on Ti)", "starting_structure": "a calculated one from the Open Quantum Materials Database"}, "ground_state": {"method": "r²SCAN+U", "program": "dft", "energy_above_hull_meV_per_atom": 42, "magnetic_order": "antiferromagnetic"}, "notes_on_the_results": {"notes": ["The anisotropy is not settled, since r²SCAN loses the gap that the crystal has in its ground state; and since the spins' response to spin–orbit coupling could not be solved in second variation. The finest k-mesh has 180 points, with a smearing of 0.1 eV.", "The remaining notes are on the crystal's structure and ground state.", "The lowest calculated mixture of competing phases rests on the fitted energy of Ti, with which that metal's compounds are usually off by 0.1 eV for each of its atoms, and seldom by over 0.3. Alloys and other metal-rich compounds of Ti are left out in r²SCAN+U, and one of them might lower the mixture.", "The crystal comes out as a metal with its U, which suits insulators: a U favours moments, and an order of charges or orbitals that would open a gap can be missed."]}, "run_times": {"this_calculation": ["r²SCAN single point with force-theorem magnetic anisotropy, stopped by an error (18 atoms, 180 k-points, spin-polarised): 68 s on 16 vCPUs (AMD EPYC).", "r²SCAN single point (18 atoms, 180 k-points, spin-polarised): 21 s on 16 vCPUs (AMD EPYC).", "pymatgen, Ewald sums of magnetic dipoles: 1 s on 4 vCPUs (AMD EPYC).", "Together these used 24 vCPU-minutes."]}}